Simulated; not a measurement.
{"formula": "SrBe2N2", "space_group": "I4/mcm", "property": "electric field gradients and quadrupole couplings", "method": {"name": "r²SCAN", "program": "dft", "known_error": "In our tests on 74 crystals, 83 quadrupole couplings of various elements lay typically 10% from the measured ones, and within 25% four times in five, though small ones can be far off."}, "notes": ["The gradients are for atoms at rest. Vzz is the tensor's principal value of largest size. A coupling is the size of eQVzz/h, for the isotope's tabulated quadrupole moment Q (Stone, IAEA, INDC(NDS)-0833, 2021).", "The remaining notes are on the crystal's structure and ground state.", "The gap in r²SCAN is typically 20 to 30% too narrow, by our tests."], "structure": {"cell": {"a": 5.598, "c": 7.564}, "sites": [["Sr", "4a", 0, 0, 0.25], ["Be", "8h", 0.127, 0.627, 0], ["N", "8h", 0.3321, 0.8321, 0]], "relaxed_in": "r²SCAN", "starting_structure": "a measured one from the Crystallography Open Database"}, "values": {"sites": {"Sr": {"Vzz_1e21_V_per_m2": -5.03, "asymmetry": 0.0, "isotope": "87Sr", "quadrupole_coupling_size_MHz": 37.1, "highest_NQR_line_MHz": 6.19}, "Be": {"Vzz_1e21_V_per_m2": 1.24, "asymmetry": 0.12, "isotope": "9Be", "quadrupole_coupling_size_MHz": 1.59, "highest_NQR_line_MHz": 0.796}, "N": {"Vzz_1e21_V_per_m2": 3.11, "asymmetry": 0.39, "Vzz_axis": "along c", "isotope": "14N", "quadrupole_coupling_size_MHz": 1.54, "highest_NQR_line_MHz": 1.3}}}, "ground_state": {"method": "r²SCAN", "program": "dft", "energy_above_hull_meV_per_atom": 0, "magnetic_order": "none"}, "notes_on_the_results": {"notes": ["By Löwdin's projections, N's p orbital along the axis of Vzz holds 1.39 electrons, and the two across it 1.46 each on average. These counts move charge from anions to cations, so they compare only between sites with like neighbours, and to about 0.03 electron. In our tests an imbalance of under 0.2 electron followed the gradient poorly."]}, "run_times": {"this_property": ["r²SCAN single point with electric field gradients (10 atoms, 7×7×7 k-mesh): 4 s on 4 vCPUs (AMD EPYC).", "r²SCAN single point (10 atoms, 7×7×7 k-mesh): 6 s on 4 vCPUs (AMD EPYC).", "Together these used 40 vCPU-seconds."]}}